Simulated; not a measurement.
{"formula": "SmRhZn", "space_group": "Pnma", "property": "orbital make-up of the electronic states", "method": {"name": "r²SCAN, with Löwdin's projections of the states", "program": "our DFT code", "known_error": "In our tests on 61 crystals, our DFT code and VASP agreed within 0.05 eV on a centre and 1 point on a share nine times in ten, but another choice of orbitals often changes a share by 10 to 60% of itself, and typically moves a centre by 0.1 eV, or by 0.3 for an early metal's d and 0.7 for a metal's p."}, "notes": ["Our DFT code projects the states on free atoms' orbitals, made orthogonal by Löwdin's method, and our own script averages over energy, so counts and shares are approximate.", "A shell's centre is the mean energy of the middle 80% of its filled states, over all its element's atoms, and its marks are the means around their 10% and 90% points. Its count includes its share of the bonds, so a formally empty shell has one too.", "In our tests against measurement (in arXiv:1505.05245 and arXiv:2007.11150), r²SCAN put the d states of Zn and Cd 1.6 to 3.2 eV too high.", "Energies are from the Fermi level, and states are counted down to −12 eV, or −17 for Sm 5d and Zn 3d. A shell may have gaps between its marks, so its centre is a mean and needn't be a level. Weight in a distant band can pull a mark far out, and the centre too.", "Densities of states are of both spins, and are converged to about 5%, except beside narrow peaks and in dips. Those at the Fermi level are averaged over about 0.1 eV, so beside a steep edge they take in its tail.", "The rest of the states lies in shells that aren't named, such as most elements' outer s, or in no orbital, as between the atoms. Most metals' empty p shells aren't projected on, so their neighbours' counts and shares take in part of that weight.", "The d shell of Sm is wide enough to take in part of the neighbours' states, so its weight in the filled states and at the Fermi level can be too high.", "The remaining notes are on the crystal's structure and ground state.", "Sm is calculated as trivalent, with its 4f electrons held in the core, so their moment and levels are left out. Its PAW file is pslibrary's, regenerated with an added f projector that was set by agreement with VASP."], "structure": {"cell": {"a": 7.015, "b": 4.064, "c": 8.121}, "sites": [["Sm", "4c", 0.0373, 0.25, 0.1868], ["Rh", "4c", 0.2594, 0.25, 0.8803], ["Zn", "4c", 0.1373, 0.25, 0.5638]], "relaxed_in": "r²SCAN", "starting_structure": "a calculated one from the Materials Project"}, "values": {"filled_shells": {"Sm 5d": {"electrons_per_atom": 2.3, "centre_eV": -2.45, "lower_mark_eV": -5.1, "upper_mark_eV": -0.5}, "Rh 4d": {"electrons_per_atom": 8.6, "centre_eV": -2.32, "lower_mark_eV": -3.6, "upper_mark_eV": -1.4}, "Zn 3d": {"electrons_per_atom": 9.9, "centre_eV": -7.24, "lower_mark_eV": -7.4, "upper_mark_eV": -7.1}}, "states_at_the_fermi_level_per_eV_per_atom": 0.46, "mean_states_per_eV_per_atom_in_ranges_from_the_fermi_level": {"−1.5 to 0 eV": 0.46, "−0.3 to 0 eV": 0.44, "0 to 0.3 eV": 0.5, "0 to 1.5 eV": 0.58}, "shares_at_the_fermi_level_percent": {"Sm 5d": 43, "Rh 4d": 21, "Zn 3d": 1, "the rest": 36}, "states_at_the_fermi_level_per_eV_per_atom_of_its_element": {"Sm 5d": 0.6, "Rh 4d": 0.29, "Zn 3d": 0.008}}, "ground_state": {"method": "r²SCAN", "program": "our DFT code", "energy_above_hull_meV_per_atom": 0, "magnetic_order_without_4f_moments": "none"}, "notes_on_the_results": {"notes": ["Within 1.5 eV of the Fermi level the density of states, per eV and atom and averaged over about 0.1 eV, is highest (0.82) at the lower end of that range. Within 1.5 eV of the Fermi level it is lowest (0.30) at −0.70 eV."]}, "run_times": {"this_property": ["Our DFT code, r²SCAN single point with density of states (12 atoms, 225 k-points, 1,280-point k-mesh for the density of states): 42 s on 16 vCPUs (AMD EPYC)."]}}